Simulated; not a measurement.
{"formula": "Fe4NiGe2", "space_group": "R-3m", "property": "relaxed structure and formation energy", "method": {"name": "r²SCAN", "program": "dft", "known_error": "On magnetic metals in our tests, it missed measured formation enthalpies by 0.08 eV per atom and volumes by 2% on average. Its competing phases and elements may have used any of our builds. Put on one zero, their energies agreed within 0.13 meV per atom in nine of ten, but about one magnetic run in fifty ended in another state."}, "notes": ["A learned potential took the relaxation's first steps, and DFT finished it. No distortion of lower symmetry was looked for, except any that an order of spins or orbitals brings, so the crystal may be unstable against one.", "The hull is built from a list of measured and predicted phases of these elements, in the same method. Most of those were relaxed by a learned potential and then loosely by DFT, which in a few left the potential's cell as it was.", "In our tests the cohesive energies of 22 transition metals missed by 0.4 eV per atom on average, and a compound carries its elements' errors in proportion.", "The states at the Fermi level are averaged over about 0.1 eV.", "A label such as Fe1 counts that element's sites, in the structure's order.", "The formation energy is relative to ferromagnetic bcc Fe, ferromagnetic fcc Ni and diamond Ge.", "Our list of phases has no other structure of this formula, so none was compared.", "r²SCAN puts the magnetic metals Cr, Fe and Co too low in energy beside many of their compounds, so one that has been made can seem unstable, most of all where that element is among its competing phases. In our tests, the formation energies of CoSb, Co₂P, Zr₂Co, HfCo₂, FeGe, FeSi and Cr₃Si lay about 0.1 to 0.2 eV per atom above measured ones, but those of Pt's alloys with Cr or Fe (CrPt₃, FePt, FePt₃ and Fe₃Pt) lay about as far below.", "r²SCAN can give a metal moments that are too large, or that the real one lacks, and can choose the wrong order."], "structure": {"cell": {"a": 4.041, "c": 18.087}, "sites": [["Fe", "6c", 0, 0, 0.1389], ["Fe", "6c", 0, 0, 0.4298], ["Ni", "3a", 0, 0, 0], ["Ge", "6c", 0, 0, 0.2758]], "relaxed_in": "r²SCAN", "before_relaxation": {"source": "a calculated one from the Alexandria database", "space_group": "R-3m", "cell": {"a": 4.06, "c": 18.023}, "sites": [["Fe", "6c", 0, 0, 0.14], ["Fe", "6c", 0, 0, 0.4288], ["Ni", "3a", 0, 0, 0], ["Ge", "6c", 0, 0, 0.2759]]}}, "values": {"formation_energy_eV_per_atom": -0.057, "energy_above_hull_meV_per_atom": 66, "cohesive_energy_eV_per_atom": 4.5, "band_gap_eV": 0.0, "states_at_fermi_level_per_eV_per_atom": 0.34, "unenhanced_sommerfeld_coefficient_mJ_per_K2_per_mol_of_atoms": 0.81, "density_g_per_cm3": 8.32, "volume_Å3_per_atom": 12.18, "magnetic_order": "ferromagnetic", "kind_of_order_is_decided_in_this_method": true, "net_moment_μB_per_formula_unit": 10.29, "dimensions_of_bonding": 3, "is_polar": false, "nearest_neighbours_Å": {"Fe–Ge": 2.44, "Fe–Fe": 2.46, "Fe–Ni": 2.51}, "neighbours": {"Fe1": "9 Fe (3 at 2.46, 3 at 2.54 and 3 at 2.93 Å), 4 Ge (1 at 2.48 and 3 at 2.76 Å) and 1 Ni at 2.51 Å", "Fe2": "4 Ge (3 at 2.44 and 1 at 2.79 Å), 7 Fe (3 at 2.46, 1 at 2.54 and 3 at 2.93 Å) and 3 Ni at 2.91 Å", "Ni": "8 Fe (2 at 2.51 and 6 at 2.91 Å) and 6 Ge at 2.56 Å", "Ge": "8 Fe at 2.44 to 2.79 Å and 3 Ni at 2.56 Å"}, "shortest_distances_of_other_pairs_Å": {"Ge–Ge": 3.13}, "lowest_mixture_of_other_formulas": [{"formula": "Fe3Ge", "space_group": "Pm-3m", "share_of_atoms": 0.476, "formation_energy_eV_per_atom": -0.075, "structure_is_from": "the Materials Project"}, {"formula": "NiGe", "space_group": "Pnma", "share_of_atoms": 0.286, "formation_energy_eV_per_atom": -0.263, "structure_is_from": "the Materials Project"}, {"formula": "Fe9Ge", "space_group": "C2/m", "share_of_atoms": 0.238, "formation_energy_eV_per_atom": -0.05, "structure_is_by_analogy": true}], "energy_above_that_mixture_meV_per_atom": 66}, "run_times": {"relaxation_and_ground_state": ["The learned potential PET-OMat, first guess at the structure, which DFT may not use (7 atoms): 9 s on 4 vCPUs (AMD EPYC).", "r²SCAN single point, 12 runs: from 8 s (7 atoms, 108 k-points, spin-polarised) to 37 s (7 atoms, 392 k-points, spin-polarised, light settings) on 4 vCPUs (AMD EPYC), summing to 3.7 min.", "r²SCAN single point, 11 runs (spin-polarised): from 8 s (7 atoms, 1,350 k-points) to 42 s (28 atoms, 256 k-points, light settings) on 16 vCPUs (AMD EPYC), summing to 2.9 min.", "r²SCAN relaxation, 4 runs (spin-polarised): from 14 s (7 atoms, 500 k-points, 6 steps) to 34 s (14 atoms, 240 k-points, 8 steps) on 16 vCPUs (AMD EPYC), summing to 88 s.", "r²SCAN single point with band energies (7 atoms, 1,350 k-points, bands at 264 k-points, spin-polarised): 17 s on 16 vCPUs (AMD EPYC).", "Together these used 90 vCPU-minutes."]}}